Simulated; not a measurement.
{"material": "amorphous Ta₅₆Sc₄₄ oxide", "nominal_atomic_percent": {"O": 67.32, "Sc": 14.38, "Ta": 18.3}, "how_its_cells_were_made": "The learned potential PET-MAD-S 1.6 cooled 6 melts of about 98 atoms (starting temperature 4100 to 4400 K) at 90 to 96 K/ps, with its pressure corrected to DFT's, to 45% of their starting temperature, and then to 300 K in a few ps. VASP, in r²SCAN+rVV10 without spin, then relaxed each glass's atoms and volume at 0 K. Springs kept the hot anions from pairing. So fast a quench leaves more disorder than a real glass has, and the composition may really crystallise or unmix.", "cell": "Number 1 of 6. One cell's values scatter about the glass's.", "atoms_in_the_cell": {"O": 66, "Sc": 14, "Ta": 18}, "structure": {"method": "A learned potential's quench, last relaxed in r²SCAN+rVV10 by our DFT code.", "cubic_cell_side_angstrom": 10.777, "positions_angstrom": {"O": [[5.69, 4.8, 6.06], [4.08, 4.77, 3.53], [1.74, 10.63, 10.7], [6.11, 0.31, 1.03], [2.2, 7.88, 0.84], [8.53, 8.33, 4.58], [2.61, 10.53, 4.52], [8.74, 0.51, 6.14], [7.86, 3.8, 7.01], [3.96, 10.27, 8.93], [2.92, 6.28, 5.85], [9.08, 1.56, 1.57], [0.02, 2.15, 10.15], [6.02, 7.08, 8.23], [6.4, 1.53, 7.64], [8.88, 9.24, 7.76], [4.33, 3.33, 7.73], [10.74, 6.1, 4.47], [9.54, 4.43, 2.62], [3.82, 9.8, 2.09], [4.27, 3.86, 1.08], [9.48, 4.35, 10.55], [3.01, 8.04, 8.94], [3.88, 1.84, 2.74], [8.73, 6.37, 6.58], [4.56, 1.49, 5.58], [2.3, 1.08, 8.11], [6.31, 6.04, 3.61], [8.13, 10.72, 9.72], [7.23, 2.76, 10.17], [0.95, 0.71, 2.31], [1.69, 5.14, 2.82], [1.59, 3.38, 0.94], [10.17, 9.85, 0.72], [9.95, 2.33, 4.13], [7.53, 2.56, 4.84], [5.49, 8.54, 10.27], [8.46, 7.42, 10.42], [7.22, 5.57, 1.03], [0.56, 8.51, 9.37], [1.66, 9.62, 7.0], [1.91, 3.34, 8.91], [10.67, 9.96, 4.52], [0.28, 7.88, 6.01], [1.65, 2.91, 3.88], [4.14, 7.61, 3.96], [5.72, 10.14, 4.04], [0.26, 1.61, 6.34], [6.24, 9.81, 7.67], [0.43, 6.0, 0.35], [4.39, 2.11, 9.97], [0.68, 5.94, 8.62], [9.0, 1.91, 8.06], [6.48, 3.29, 2.27], [7.61, 5.33, 8.87], [9.86, 7.51, 2.32], [4.61, 6.54, 1.4], [6.69, 8.43, 2.09], [6.09, 7.16, 5.8], [10.33, 4.09, 5.75], [4.07, 8.71, 6.53], [1.56, 8.22, 3.42], [0.08, 0.07, 8.6], [2.61, 5.32, 10.13], [5.25, 5.08, 9.74], [10.39, 3.77, 8.33]], "Sc": [[2.38, 8.44, 5.44], [1.85, 9.65, 1.77], [6.54, 6.68, 10.22], [0.81, 0.97, 4.35], [9.24, 6.14, 1.02], [4.38, 1.28, 8.08], [9.34, 9.06, 9.79], [10.41, 9.81, 6.6], [10.68, 5.98, 6.68], [5.96, 2.84, 6.2], [6.61, 8.26, 4.11], [2.84, 6.86, 2.48], [5.77, 2.21, 0.69], [8.32, 2.78, 2.88]], "Ta": [[5.72, 5.17, 2.09], [9.08, 2.45, 5.99], [4.87, 8.66, 8.15], [4.25, 0.47, 4.04], [8.43, 3.6, 9.09], [2.81, 3.51, 2.36], [0.58, 1.92, 8.24], [0.15, 4.3, 3.87], [5.45, 9.39, 1.18], [7.05, 5.87, 7.03], [1.97, 9.98, 8.88], [10.59, 0.84, 0.81], [3.9, 3.91, 9.49], [0.64, 4.32, 10.07], [10.28, 8.02, 4.04], [4.54, 6.08, 5.0], [1.68, 7.05, 9.94], [7.81, 0.13, 7.92]]}}, "density": {"method": "The volume that VASP's r²SCAN+rVV10 gave after the learned potential's quench.", "known_error": "It was 4% from the measured density (root mean square) in 45 oxide glasses and dense films.", "g_per_cm3": 6.56}, "thermal_conductivity": {"method": "Calculated by the harmonic theory of Allen and Feldman, in r²SCAN+rVV10 without spin, by our plane-wave PAW DFT code. That relaxed the cell's atoms again at its volume, to 0.003 eV/Å, and found its force constants by perturbation theory, at 500 eV and Γ. They were interpolated to 4×4×4 wavevectors, with the long-ranged forces of the Born charges. A mode's diffusivity sums its couplings to the others by the heat flux, and we gave that sum's delta function a Gaussian's standard deviation of 1.2 meV, which is four spacings of the lower half of the modes. The modes have Bose–Einstein statistics, and the structure is frozen at every temperature. Anharmonicity, the long free paths of sound waves, any electrons' heat and a film's interfaces are left out.", "known_error": "It usually reads low, and it failed its check on films. For about 55 bulk oxide glasses at room temperature, it gave a median 0.8 of the measured value, and 0.65 to 1.1 for eight in ten. About a quarter of those were measured as diffusivities, which we multiplied by our own heat capacities. For 19 oxide and nitride films the median was 0.8 too, but that range was 0.5 to 1.6, and it predicted the changes between one laboratory's films no better than assuming none. In–Zn and In–Ga–Zn oxides read 0.45 to 0.75, and no oxide of Hf or Zr could be checked. Other temperatures are nearly unchecked, and the cold values can be much lower still, as Si₃N₄'s was at 100 K.", "at_300_k_w_per_m_k": 0.85, "along_x_y_and_z_at_300_k_w_per_m_k": [0.834, 0.935, 0.78], "by_temperature_w_per_m_k": {"100 K": 0.401, "150 K": 0.57, "200 K": 0.694, "250 K": 0.784, "300 K": 0.85, "400 K": 0.933, "500 K": 0.98, "600 K": 1.01}}, "dielectric_response": {"method": "Perturbation theory in r²SCAN+rVV10 by our DFT code, on a shifted 2×2×2 mesh, with the ions' part from the harmonic modes at Γ. One soft mode can dominate that part in a cell.", "known_error": "These weren't themselves checked against measurements. In 356 oxide cells both constants were a median 2% above those of a method in VASP, whose static constant erred by about 25% against measured oxides. That one was 1.6 to 1.8 times too high for five of nine films with much La or Zr, and only 0.4 to 0.6 of the four highest measured constants, those of Nb₂O₅, SrTa₂O₆, LaLuO₃ and a bismuth borate.", "electronic_dielectric_constant": 4.33, "static_dielectric_constant": 18.5, "mean_born_charges_e": {"O": -2.42, "Sc": 4.1, "Ta": 5.69}}, "run_times": ["r²SCAN+rVV10 relaxation, perturbation theory with a field and Allen–Feldman sums in our DFT code (98 atoms): 782 s on 16 vCPUs (AMD EPYC)."]}